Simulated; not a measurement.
{"material": "PtPb₄ on Cd₂SeTe(110)", "family": "metallic compounds on III–V and II–VI semiconductors", "design": {"semiconductor": "Cd2SeTe", "face": "(110)", "contact": "PtPb4"}, "name": "PtPb₄ on Cd₂SeTe(110)", "semiconductor": "Cd2SeTe", "semiconductor_face": "(110)", "contact": "PtPb4", "contact_structure": "relaxed from COD 1539051", "contact_space_group": "P4/nbm", "spin": "none, so any magnetic order is left out", "terminating_element": null, "segregated_element": null, "method": "Periodic cells of alternating semiconductor and contact, each with two interfaces and its own orientation of the contact, which takes the strain. The learned potential PET-MAD chose each cell's endings and arrangement. Our DFT code then relaxed all but the semiconductor's middle in r²SCAN (with that build's own PAW datasets, at 570 eV). That build's own runs of the bulk crystals set its energies and levels against tables of the crystals' lattices, energies of formation and HSE06 band edges. Those tables and the comparison with measurements were made beforehand, with older builds of our DFT code. A barrier joins r²SCAN's Fermi level to the bulk's HSE06 band edges through the electrostatic potential in that middle, with spin–orbit coupling in the valence edge. It and the interface energy are means of the cell's two interfaces. The interface energy is against the bulk semiconductor and the strained contact, whose strain energy is the learned potential's, at the chemical potentials given, which are in the middle of any range that is left free, and against the pure element for any added atoms. That with no reservoir has each cell at the potentials that favour it least, of those that the two crystals allow with the difference between the two mixed elements held as given. A relaxation has settled once its forces are under 0.12 eV/Å and the next step promises under 0.03 eV, or once they are under 0.35 eV/Å and two steps have gained under 0.03 eV.", "check_against_measurements": {"summary": "This method failed its comparison with measurements on such contacts. Against 47 published barriers of cleanly laid contacts on III–V crystals, nearly all pure metals and two on an antimony-covered face, it was 0.30 eV off (root mean square), and 0.19 eV too low on average. The difference between two contacts on one crystal was 0.22 eV off, which is worse than the 0.17 eV of predicting none, though the difference between two semiconductors under one metal did beat that. These compounds, the ordered alloys and interface energies are unchecked. So these values are this method's, and aren't known to be a real contact's.", "properties": {}}, "notes": ["every interface is clean and at 0 K; the search lets the outer 3 to 4 Å of each crystal mix, which for a reactive metal can take up most or all of the contact, as that may be only 11 Å thick", "the search is short and can miss the lowest arrangement, and the barriers have no image lowering or band bending", "the k-mesh is shifted to leave out the zone's centre, so states at a band's very edge aren't sampled; a negative barrier means that the Fermi level lies in the band, and its size is rough", "VASP supplied the band edges' small steps from the k-mesh to the true extrema, and the spin–orbit shift", "the two mixed elements' chemical potentials differ as the energies of formation of CdSe and CdTe do, or as nearly as the contact allows", "Cd₂SeTe is an ordered crystal, which stands for the alloy with equal parts", "a parent compound's calculated gap is 0.2 to 0.4 eV too narrow, so this crystal's is probably narrower than the real alloy's", "the comparison with measurements above has no II–VI crystal; in a separate one, electron barriers on ZnS, ZnTe and CdTe were nearly 0.4 eV too low"], "caution": "Some of these results are doubtful; see the notes after them.", "electron_barrier_eV": 0.34, "hole_barrier_eV": 0.76, "hse06_band_gap_eV": 1.1, "interface_energy_J_per_m2": 0.4, "interface_energy_with_no_reservoir_J_per_m2": 0.69, "values_are": "means over the cells", "cells_without_a_result": 0, "barrier_standard_error_eV": 0.08, "barrier_standard_error_is": "from the 0.14 eV by which such a contact's cells usually scatter", "chemical_potentials_against_the_elements_eV": {"Cd": -0.55, "Se": -0.95, "Te": -0.55, "Pt": -0.42, "Pb": -0.1}, "cells": [{"contact_face": "(110)", "contact_strains_percent": [4.1, -5.6], "area_angstrom2": 56.9, "formula": "Cd20Pb20Pt6Se12Te10", "electron_barrier_eV": 0.4, "hole_barrier_eV": 0.7, "interface_energy_J_per_m2": 0.4, "rough_electron_barriers_at_the_semiconductors_upper_and_lower_faces_from_the_field_in_its_middle_eV": [0.45, 0.35], "k_mesh": [4, 4, 1], "largest_force_eV_per_angstrom": 0.069, "relaxation_settled": true, "thickest_mixed_layer_angstrom": 0.0, "contact_atoms": 26, "contact_atoms_over_3.6_angstrom_from_the_semiconductors": 17, "structure_from_the_learned_potential": {"lattice_angstrom": [[0.0, 6.324, 0.0], [-9.002, 0.0, 0.0], [-2.277, 2.373, 36.456]], "species": ["Pb", "Pb", "Pb", "Pb", "Pb", "Pt", "Pt", "Pb", "Pb", "Pb", "Cd", "Cd", "Se", "Se", "Te", "Te", "Cd", "Cd", "Se", "Cd", "Se", "Cd", "Cd", "Te", "Cd", "Te", "Se", "Cd", "Se", "Cd", "Cd", "Te", "Cd", "Te", "Se", "Cd", "Se", "Cd", "Cd", "Te", "Cd", "Te", "Se", "Cd", "Se", "Cd", "Cd", "Cd", "Te", "Te", "Se", "Se", "Pb", "Pb", "Pb", "Pb", "Pt", "Pt", "Pb", "Pb", "Pb", "Pb", "Pb", "Pb", "Pt", "Pt", "Pb", "Pb"], "cartesian_positions_angstrom": [[-2.805, 4.658, -16.552], [-6.212, 4.656, -16.553], [-1.668, 1.446, -16.468], [-7.345, 1.444, -16.466], [-4.502, 1.546, -14.459], [-2.236, 3.154, -14.236], [-6.779, 3.149, -14.236], [-0.005, 4.879, -14.069], [-4.51, 4.802, -13.55], [-0.006, 1.647, -13.301], [-2.212, 3.208, -11.429], [-6.81, 3.208, -11.428], [-0.008, 4.768, -11.125], [-4.508, 4.496, -10.773], [-6.786, 1.579, -9.095], [-2.214, 1.577, -9.096], [-8.998, 6.2, -8.867], [-4.498, -0.002, -8.829], [-4.505, 4.712, -6.696], [-6.747, 3.221, -6.804], [-0.005, 4.684, -6.695], [-2.265, 3.219, -6.806], [-4.501, 6.213, -4.5], [-6.751, 1.58, -4.5], [-0.0, 6.213, -4.5], [-2.25, 1.58, -4.5], [-4.501, 4.744, -2.25], [-6.751, 3.273, -2.25], [-0.0, 4.744, -2.25], [-2.25, 3.273, -2.25], [-4.501, 6.213, 0.0], [-6.751, 1.58, 0.0], [-0.0, 6.213, 0.0], [-2.25, 1.58, 0.0], [-4.501, 4.744, 2.25], [-6.751, 3.273, 2.25], [-0.0, 4.744, 2.25], [-2.25, 3.273, 2.25], [-4.501, 6.213, 4.5], [-6.751, 1.58, 4.5], [-0.0, 6.213, 4.5], [-2.25, 1.58, 4.5], [-4.502, 4.668, 6.671], [-6.752, 3.182, 6.841], [-0.004, 4.669, 6.672], [-2.251, 3.182, 6.842], [-4.532, 0.007, 8.703], [-8.993, 0.009, 8.705], [-2.263, 1.647, 9.206], [-6.762, 1.674, 9.212], [-8.96, 4.896, 11.056], [-4.624, 4.899, 11.061], [-4.5, 2.158, 11.969], [-0.133, 2.162, 11.979], [-2.291, 5.173, 12.75], [-6.795, 5.61, 12.844], [-6.782, 1.808, 14.057], [-2.282, 2.758, 14.118], [-4.1, 0.656, 15.035], [-0.468, 0.651, 15.04], [-4.954, 3.825, 15.013], [-8.617, 3.819, 15.016], [-6.787, 0.871, 16.915], [-2.288, 3.695, 16.928], [-0.033, 5.408, 17.514], [-4.54, 5.418, 17.513], [-6.782, 3.825, 18.23], [-2.283, 0.724, 18.104]]}, "structure_relaxed_in_r2scan": {"lattice_angstrom": [[0.0, 6.324, 0.0], [-9.002, 0.0, 0.0], [-2.272, 2.305, 36.454]], "species": ["Pb", "Pb", "Pb", "Pb", "Pb", "Pt", "Pt", "Pb", "Pb", "Pb", "Cd", "Cd", "Se", "Se", "Te", "Te", "Cd", "Cd", "Se", "Cd", "Se", "Cd", "Cd", "Te", "Cd", "Te", "Se", "Cd", "Se", "Cd", "Cd", "Te", "Cd", "Te", "Se", "Cd", "Se", "Cd", "Cd", "Te", "Cd", "Te", "Se", "Cd", "Se", "Cd", "Cd", "Cd", "Te", "Te", "Se", "Se", "Pb", "Pb", "Pb", "Pb", "Pt", "Pt", "Pb", "Pb", "Pb", "Pb", "Pb", "Pb", "Pt", "Pt", "Pb", "Pb"], "cartesian_positions_angstrom": [[-2.888, 4.633, -16.53], [-6.134, 4.625, -16.534], [-1.63, 1.445, -16.479], [-7.39, 1.438, -16.476], [-4.509, 1.569, -14.784], [-2.228, 3.115, -14.207], [-6.794, 3.111, -14.207], [-0.009, 4.831, -14.102], [-4.515, 4.829, -13.53], [-0.011, 1.596, -13.191], [-2.17, 3.23, -11.424], [-6.85, 3.227, -11.424], [-0.008, 4.86, -11.15], [-4.51, 4.466, -10.774], [-6.791, 1.588, -9.079], [-2.221, 1.588, -9.079], [-9.007, 6.213, -8.83], [-4.505, -0.006, -8.843], [-4.504, 4.726, -6.703], [-6.736, 3.239, -6.79], [-0.003, 4.679, -6.689], [-2.272, 3.239, -6.79], [-4.501, 6.213, -4.5], [-6.751, 1.58, -4.5], [0.0, 6.213, -4.5], [-2.25, 1.58, -4.5], [-4.501, 4.744, -2.25], [-6.751, 3.273, -2.25], [0.0, 4.744, -2.25], [-2.25, 3.273, -2.25], [-4.501, 6.213, 0.0], [-6.751, 1.58, 0.0], [0.0, 6.213, 0.0], [-2.25, 1.58, 0.0], [-4.501, 4.744, 2.25], [-6.751, 3.273, 2.25], [0.0, 4.744, 2.25], [-2.25, 3.273, 2.25], [-4.501, 6.213, 4.5], [-6.751, 1.58, 4.5], [0.0, 6.213, 4.5], [-2.25, 1.58, 4.5], [-4.501, 4.678, 6.668], [-6.752, 3.211, 6.819], [-0.003, 4.678, 6.667], [-2.252, 3.21, 6.827], [-4.539, 0.022, 8.691], [-8.988, 0.024, 8.69], [-2.261, 1.659, 9.174], [-6.762, 1.693, 9.17], [-8.976, 4.968, 11.078], [-4.601, 4.981, 11.084], [-4.476, 2.178, 11.964], [-0.142, 2.174, 11.96], [-2.288, 5.198, 12.795], [-6.796, 5.608, 12.884], [-6.781, 1.794, 14.01], [-2.286, 2.71, 14.005], [-4.063, 0.628, 15.136], [-0.505, 0.623, 15.136], [-4.964, 3.814, 15.028], [-8.608, 3.806, 15.03], [-6.787, 0.896, 16.826], [-2.288, 3.554, 16.859], [-0.046, 5.338, 17.585], [-4.526, 5.346, 17.586], [-6.784, 3.808, 18.303], [-2.284, 0.612, 18.354]]}}, {"contact_face": "(101)", "contact_strains_percent": [-0.8, -6.2], "area_angstrom2": 56.9, "formula": "Cd18Pb28Pt5Se12Te10", "electron_barrier_eV": 0.35, "hole_barrier_eV": 0.75, "interface_energy_J_per_m2": 0.35, "k_mesh": [4, 4, 1], "largest_force_eV_per_angstrom": 0.083, "relaxation_settled": true, "thickest_mixed_layer_angstrom": 0.0, "contact_atoms": 33, "contact_atoms_over_3.6_angstrom_from_the_semiconductors": 25, "structure_from_the_learned_potential": {"lattice_angstrom": [[0.0, 6.324, 0.0], [-9.002, 0.0, 0.0], [4.041, 0.025, 39.685]], "species": ["Pb", "Pb", "Pt", "Pb", "Pb", "Pb", "Pb", "Pb", "Pb", "Se", "Se", "Te", "Te", "Cd", "Cd", "Se", "Cd", "Se", "Cd", "Cd", "Te", "Cd", "Te", "Se", "Cd", "Se", "Cd", "Cd", "Te", "Cd", "Te", "Se", "Cd", "Se", "Cd", "Cd", "Te", "Cd", "Te", "Se", "Cd", "Se", "Cd", "Cd", "Cd", "Te", "Te", "Se", "Se", "Pb", "Pb", "Pb", "Pb", "Pb", "Pb", "Pt", "Pb", "Pb", "Pb", "Pb", "Pt", "Pb", "Pb", "Pb", "Pb", "Pt", "Pb", "Pb", "Pb", "Pb", "Pt", "Pb", "Pb"], "cartesian_positions_angstrom": [[-8.66, 1.111, -15.703], [-4.346, 4.43, -15.314], [-1.667, 5.522, -14.817], [-3.524, 1.337, -14.673], [-8.104, 4.196, -14.714], [-6.156, 0.144, -13.311], [-2.267, 3.798, -12.587], [-0.505, 0.586, -12.554], [-6.753, 3.078, -11.6], [-4.633, 4.977, -11.284], [-0.017, 4.655, -10.864], [-2.264, 1.696, -9.305], [-6.762, 1.56, -8.966], [-4.398, -0.038, -8.87], [-0.135, -0.0, -8.682], [-4.473, 4.714, -6.736], [-6.739, 3.299, -6.74], [-0.044, 4.662, -6.656], [-2.28, 3.114, -6.872], [-4.501, 6.213, -4.5], [-6.751, 1.58, -4.5], [-0.0, 6.213, -4.5], [-2.25, 1.58, -4.5], [-4.501, 4.744, -2.25], [-6.751, 3.273, -2.25], [-0.0, 4.744, -2.25], [-2.25, 3.273, -2.25], [-4.501, 6.213, 0.0], [-6.751, 1.58, 0.0], [-0.0, 6.213, 0.0], [-2.25, 1.58, 0.0], [-4.501, 4.744, 2.25], [-6.751, 3.273, 2.25], [-0.0, 4.744, 2.25], [-2.25, 3.273, 2.25], [-4.501, 6.213, 4.5], [-6.751, 1.58, 4.5], [-0.0, 6.213, 4.5], [-2.25, 1.58, 4.5], [-4.535, 4.716, 6.734], [-6.729, 3.117, 6.872], [0.037, 4.664, 6.657], [-2.268, 3.3, 6.744], [-8.861, 0.002, 8.685], [-4.603, -0.029, 8.866], [-2.238, 1.562, 8.966], [-6.74, 1.703, 9.308], [-8.992, 4.664, 10.867], [-4.379, 4.993, 11.283], [-2.263, 3.099, 11.59], [-8.518, 0.602, 12.555], [-6.746, 3.815, 12.589], [-2.856, 0.161, 13.308], [-0.913, 4.211, 14.71], [-5.49, 1.354, 14.672], [-7.352, 5.543, 14.816], [-4.67, 4.45, 15.314], [-0.359, 1.126, 15.707], [-7.527, 3.64, 17.047], [-3.074, 0.346, 17.163], [-4.916, 2.474, 17.42], [-6.851, 0.406, 17.683], [-2.25, 3.573, 17.759], [-5.14, 4.41, 19.529], [-0.517, 1.288, 19.503], [-2.489, 5.58, 19.843], [-4.462, 1.284, 20.187], [-8.836, 4.415, 20.155], [-2.725, 3.573, 21.922], [-7.13, 0.406, 22.004], [-9.063, 2.477, 22.267], [-1.904, 0.347, 22.523], [-6.452, 3.638, 22.638]]}, "structure_relaxed_in_r2scan": {"lattice_angstrom": [[0.0, 6.324, 0.0], [-9.002, 0.0, 0.0], [4.085, 0.047, 39.567]], "species": ["Pb", "Pb", "Pt", "Pb", "Pb", "Pb", "Pb", "Pb", "Pb", "Se", "Se", "Te", "Te", "Cd", "Cd", "Se", "Cd", "Se", "Cd", "Cd", "Te", "Cd", "Te", "Se", "Cd", "Se", "Cd", "Cd", "Te", "Cd", "Te", "Se", "Cd", "Se", "Cd", "Cd", "Te", "Cd", "Te", "Se", "Cd", "Se", "Cd", "Cd", "Cd", "Te", "Te", "Se", "Se", "Pb", "Pb", "Pb", "Pb", "Pb", "Pb", "Pt", "Pb", "Pb", "Pb", "Pb", "Pt", "Pb", "Pb", "Pb", "Pb", "Pt", "Pb", "Pb", "Pb", "Pb", "Pt", "Pb", "Pb"], "cartesian_positions_angstrom": [[-8.68, 1.134, -15.671], [-4.363, 4.418, -15.319], [-1.602, 5.527, -14.861], [-3.5, 1.304, -14.578], [-8.056, 4.149, -14.715], [-6.194, 0.149, -13.373], [-2.282, 3.87, -12.63], [-0.555, 0.607, -12.528], [-6.692, 3.065, -11.586], [-4.644, 5.057, -11.324], [0.034, 4.632, -10.887], [-2.262, 1.688, -9.295], [-6.772, 1.548, -8.95], [-4.409, -0.035, -8.866], [-0.136, -0.036, -8.716], [-4.468, 4.711, -6.729], [-6.739, 3.308, -6.75], [-0.045, 4.662, -6.648], [-2.274, 3.124, -6.876], [-4.501, 6.213, -4.5], [-6.751, 1.58, -4.5], [0.0, 6.213, -4.5], [-2.25, 1.58, -4.5], [-4.501, 4.744, -2.25], [-6.751, 3.273, -2.25], [0.0, 4.744, -2.25], [-2.25, 3.273, -2.25], [-4.501, 6.213, 0.0], [-6.751, 1.58, 0.0], [0.0, 6.213, 0.0], [-2.25, 1.58, 0.0], [-4.501, 4.744, 2.25], [-6.751, 3.273, 2.25], [0.0, 4.744, 2.25], [-2.25, 3.273, 2.25], [-4.501, 6.213, 4.5], [-6.751, 1.58, 4.5], [0.0, 6.213, 4.5], [-2.25, 1.58, 4.5], [-4.538, 4.715, 6.734], [-6.732, 3.127, 6.877], [0.04, 4.666, 6.653], [-2.267, 3.308, 6.753], [-8.866, -0.032, 8.723], [-4.597, -0.026, 8.87], [-2.232, 1.555, 8.96], [-6.744, 1.696, 9.301], [-9.043, 4.648, 10.905], [-4.372, 5.073, 11.339], [-2.32, 3.08, 11.596], [-8.47, 0.625, 12.554], [-6.736, 3.894, 12.658], [-2.834, 0.164, 13.395], [-0.972, 4.17, 14.748], [-5.524, 1.326, 14.623], [-7.426, 5.551, 14.89], [-4.666, 4.446, 15.363], [-0.351, 1.155, 15.706], [-7.589, 3.606, 17.065], [-3.072, 0.331, 17.131], [-4.896, 2.489, 17.422], [-6.791, 0.389, 17.693], [-2.214, 3.57, 17.78], [-5.212, 4.424, 19.488], [-0.532, 1.264, 19.408], [-2.482, 5.578, 19.812], [-4.43, 1.262, 20.221], [-8.752, 4.428, 20.138], [-2.746, 3.571, 21.84], [-7.175, 0.393, 21.926], [-9.067, 2.495, 22.205], [-1.883, 0.332, 22.489], [-6.372, 3.611, 22.554]]}}, {"contact_face": "(100)", "contact_strains_percent": [4.1, 0.1], "area_angstrom2": 85.4, "formula": "Cd33Pb40Pt8Se18Te18", "electron_barrier_eV": 0.27, "hole_barrier_eV": 0.83, "interface_energy_J_per_m2": 0.45, "k_mesh": [4, 2, 1], "largest_force_eV_per_angstrom": 0.059, "relaxation_settled": true, "thickest_mixed_layer_angstrom": 0.0, "contact_atoms": 48, "contact_atoms_over_3.6_angstrom_from_the_semiconductors": 35, "structure_from_the_learned_potential": {"lattice_angstrom": [[0.0, 6.324, 0.0], [-13.502, 0.0, 0.0], [-2.751, -2.22, 42.755]], "species": ["Pt", "Pt", "Pb", "Pb", "Pb", "Pb", "Pb", "Pb", "Pb", "Pb", "Te", "Te", "Te", "Cd", "Cd", "Se", "Cd", "Cd", "Cd", "Se", "Se", "Te", "Cd", "Te", "Te", "Cd", "Cd", "Se", "Cd", "Se", "Cd", "Se", "Cd", "Cd", "Te", "Cd", "Te", "Cd", "Te", "Se", "Cd", "Se", "Cd", "Se", "Cd", "Cd", "Te", "Cd", "Te", "Cd", "Te", "Se", "Cd", "Se", "Cd", "Se", "Cd", "Cd", "Te", "Cd", "Te", "Cd", "Te", "Se", "Cd", "Se", "Cd", "Se", "Cd", "Cd", "Cd", "Cd", "Te", "Te", "Te", "Se", "Cd", "Se", "Se", "Pb", "Pb", "Pb", "Pb", "Pb", "Pb", "Pb", "Pb", "Pt", "Pt", "Pb", "Pb", "Pb", "Pb", "Pb", "Pb", "Pb", "Pb", "Pt", "Pt", "Pb", "Pb", "Pb", "Pb", "Pb", "Pb", "Pb", "Pb", "Pt", "Pt", "Pb", "Pb", "Pb", "Pb", "Pb", "Pb", "Pb", "Pb"], "cartesian_positions_angstrom": [[-6.16, 0.836, -17.979], [-12.856, 0.779, -17.879], [-8.357, 2.42, -16.929], [-1.602, 2.403, -16.83], [-3.944, 5.891, -16.632], [-10.602, 5.994, -16.522], [-11.921, 2.92, -16.146], [-0.567, 5.505, -15.866], [-5.166, 2.677, -15.924], [-7.282, 5.632, -15.798], [-11.086, 1.502, -13.617], [-2.26, 1.797, -13.548], [-6.833, 1.623, -13.559], [0.018, 0.27, -12.926], [-4.511, 0.382, -12.697], [-8.999, 4.961, -11.443], [-11.04, 3.322, -11.366], [-6.96, 3.364, -11.227], [-2.206, 3.365, -11.183], [-13.418, 4.718, -11.124], [-4.538, 4.692, -11.081], [-11.209, 1.618, -9.088], [-9.019, 6.134, -9.081], [-6.783, 1.581, -9.043], [-2.233, 1.563, -9.006], [-13.434, 6.248, -8.892], [-4.521, 6.246, -8.857], [-9.005, 4.758, -6.769], [-11.213, 3.231, -6.78], [-4.513, 4.698, -6.705], [-6.794, 3.241, -6.768], [0.022, 4.713, -6.721], [-2.238, 3.26, -6.749], [-9.002, 6.213, -4.5], [-11.252, 1.58, -4.5], [-4.501, 6.213, -4.5], [-6.751, 1.58, -4.5], [-0.0, 6.213, -4.5], [-2.25, 1.58, -4.5], [-9.002, 4.744, -2.25], [-11.252, 3.273, -2.25], [-4.501, 4.744, -2.25], [-6.751, 3.273, -2.25], [-0.0, 4.744, -2.25], [-2.25, 3.273, -2.25], [-9.002, 6.213, 0.0], [-11.252, 1.58, 0.0], [-4.501, 6.213, 0.0], [-6.751, 1.58, 0.0], [-0.0, 6.213, 0.0], [-2.25, 1.58, 0.0], [-9.002, 4.744, 2.25], [-11.252, 3.273, 2.25], [-4.501, 4.744, 2.25], [-6.751, 3.273, 2.25], [-0.0, 4.744, 2.25], [-2.25, 3.273, 2.25], [-9.002, 6.213, 4.5], [-11.252, 1.58, 4.5], [-4.501, 6.213, 4.5], [-6.751, 1.58, 4.5], [-0.0, 6.213, 4.5], [-2.25, 1.58, 4.5], [-9.025, 4.757, 6.786], [-11.181, 3.122, 6.882], [-4.542, 4.649, 6.624], [-6.838, 3.188, 6.833], [0.062, 4.656, 6.663], [-2.236, 3.274, 6.757], [-4.702, 0.102, 8.549], [-13.263, 0.03, 8.655], [-8.991, 0.004, 8.954], [-2.225, 1.466, 8.924], [-6.8, 1.743, 9.241], [-11.202, 1.73, 9.348], [-4.613, 4.765, 10.687], [-2.344, 3.449, 10.848], [-0.072, 4.879, 10.948], [-8.796, 4.818, 11.5], [-6.398, 3.258, 12.395], [-11.224, -0.194, 12.516], [-4.304, 0.208, 12.862], [-13.169, 2.743, 12.874], [-1.012, 5.969, 13.593], [-7.585, 0.127, 13.634], [-10.022, 3.01, 13.7], [-3.158, 3.421, 13.875], [-5.535, 4.788, 14.799], [-12.21, 4.615, 14.791], [-3.364, -0.04, 16.167], [-10.052, -0.098, 15.9], [-0.869, 3.041, 16.128], [-7.641, 3.233, 15.957], [-13.429, -0.135, 16.922], [-6.703, 0.035, 16.971], [-4.306, 3.154, 16.981], [-10.994, 3.106, 16.993], [-2.11, 4.668, 18.211], [-8.846, 4.742, 18.129], [-4.257, -0.006, 19.398], [-11.016, -0.023, 19.286], [-13.458, 3.105, 19.424], [-6.731, 3.161, 19.39], [-3.319, 3.142, 20.354], [-10.065, 3.145, 20.294], [-0.867, -0.029, 20.251], [-7.631, 0.002, 20.257], [-5.492, 4.735, 21.495], [-12.211, 4.737, 21.452], [-3.316, 0.017, 22.676], [-10.098, 0.096, 22.611], [-0.847, 3.224, 22.817], [-7.6, 3.178, 22.839], [-13.439, 0.069, 23.506], [-6.698, 0.033, 23.547], [-4.254, 3.177, 23.69], [-11.018, 3.239, 23.657]]}, "structure_relaxed_in_r2scan": {"lattice_angstrom": [[0.0, 6.324, 0.0], [-13.502, 0.0, 0.0], [-2.771, -2.209, 42.875]], "species": ["Pt", "Pt", "Pb", "Pb", "Pb", "Pb", "Pb", "Pb", "Pb", "Pb", "Te", "Te", "Te", "Cd", "Cd", "Se", "Cd", "Cd", "Cd", "Se", "Se", "Te", "Cd", "Te", "Te", "Cd", "Cd", "Se", "Cd", "Se", "Cd", "Se", "Cd", "Cd", "Te", "Cd", "Te", "Cd", "Te", "Se", "Cd", "Se", "Cd", "Se", "Cd", "Cd", "Te", "Cd", "Te", "Cd", "Te", "Se", "Cd", "Se", "Cd", "Se", "Cd", "Cd", "Te", "Cd", "Te", "Cd", "Te", "Se", "Cd", "Se", "Cd", "Se", "Cd", "Cd", "Cd", "Cd", "Te", "Te", "Te", "Se", "Cd", "Se", "Se", "Pb", "Pb", "Pb", "Pb", "Pb", "Pb", "Pb", "Pb", "Pt", "Pt", "Pb", "Pb", "Pb", "Pb", "Pb", "Pb", "Pb", "Pb", "Pt", "Pt", "Pb", "Pb", "Pb", "Pb", "Pb", "Pb", "Pb", "Pb", "Pt", "Pt", "Pb", "Pb", "Pb", "Pb", "Pb", "Pb", "Pb", "Pb"], "cartesian_positions_angstrom": [[-6.081, 0.801, -18.012], [-12.812, 0.743, -17.992], [-8.349, 2.215, -16.949], [-1.608, 2.31, -16.963], [-3.837, 5.94, -16.69], [-10.559, 5.927, -16.652], [-12.019, 2.858, -16.198], [-0.457, 5.581, -15.892], [-5.311, 2.66, -15.887], [-7.188, 5.635, -15.797], [-11.155, 1.529, -13.61], [-2.309, 1.871, -13.543], [-6.872, 1.536, -13.494], [-0.05, 0.34, -12.877], [-4.488, 0.41, -12.648], [-9.005, 4.945, -11.422], [-11.078, 3.341, -11.395], [-6.946, 3.385, -11.207], [-2.207, 3.379, -11.159], [-13.439, 4.752, -11.111], [-4.541, 4.697, -11.061], [-11.212, 1.635, -9.089], [-9.033, 6.131, -9.073], [-6.791, 1.582, -9.031], [-2.238, 1.569, -8.988], [-13.433, 6.26, -8.877], [-4.529, 6.249, -8.847], [-9.005, 4.761, -6.757], [-11.214, 3.242, -6.78], [-4.513, 4.703, -6.699], [-6.794, 3.254, -6.765], [0.024, 4.718, -6.714], [-2.237, 3.276, -6.744], [-9.002, 6.213, -4.5], [-11.252, 1.58, -4.5], [-4.501, 6.213, -4.5], [-6.751, 1.58, -4.5], [0.0, 6.213, -4.5], [-2.25, 1.58, -4.5], [-9.002, 4.744, -2.25], [-11.252, 3.273, -2.25], [-4.501, 4.744, -2.25], [-6.751, 3.273, -2.25], [0.0, 4.744, -2.25], [-2.25, 3.273, -2.25], [-9.002, 6.213, 0.0], [-11.252, 1.58, 0.0], [-4.501, 6.213, 0.0], [-6.751, 1.58, 0.0], [0.0, 6.213, 0.0], [-2.25, 1.58, 0.0], [-9.002, 4.744, 2.25], [-11.252, 3.273, 2.25], [-4.501, 4.744, 2.25], [-6.751, 3.273, 2.25], [0.0, 4.744, 2.25], [-2.25, 3.273, 2.25], [-9.002, 6.213, 4.5], [-11.252, 1.58, 4.5], [-4.501, 6.213, 4.5], [-6.751, 1.58, 4.5], [0.0, 6.213, 4.5], [-2.25, 1.58, 4.5], [-9.021, 4.755, 6.76], [-11.177, 3.145, 6.868], [-4.538, 4.654, 6.617], [-6.837, 3.203, 6.829], [0.062, 4.669, 6.667], [-2.234, 3.294, 6.755], [-4.689, 0.109, 8.539], [-13.283, 0.062, 8.645], [-8.996, -0.02, 8.938], [-2.234, 1.501, 8.936], [-6.811, 1.728, 9.213], [-11.188, 1.734, 9.311], [-4.642, 4.722, 10.637], [-2.359, 3.436, 10.938], [-0.082, 4.915, 10.955], [-8.821, 4.802, 11.376], [-6.445, 3.246, 12.319], [-11.278, -0.232, 12.433], [-4.411, 0.145, 12.84], [-13.137, 2.723, 12.88], [-0.994, 5.845, 13.67], [-7.618, 0.005, 13.63], [-10.005, 3.077, 13.662], [-3.234, 3.34, 13.873], [-5.526, 4.724, 14.818], [-12.192, 4.61, 14.81], [-3.335, -0.058, 16.139], [-9.978, -0.133, 15.849], [-0.941, 3.029, 16.097], [-7.694, 3.224, 15.919], [-13.382, -0.212, 16.98], [-6.635, -0.016, 17.002], [-4.318, 3.179, 17.013], [-10.996, 3.155, 17.039], [-2.106, 4.659, 18.198], [-8.815, 4.77, 18.122], [-4.35, -0.069, 19.368], [-11.137, -0.126, 19.243], [-13.296, 3.196, 19.347], [-6.596, 3.225, 19.34], [-3.199, 3.263, 20.463], [-9.901, 3.249, 20.331], [-0.979, -0.15, 20.362], [-7.774, -0.053, 20.319], [-5.492, 4.754, 21.487], [-12.149, 4.707, 21.467], [-3.284, -0.016, 22.691], [-10.07, 0.03, 22.688], [-0.846, 3.277, 22.802], [-7.632, 3.256, 22.856], [-13.326, 0.053, 23.591], [-6.639, 0.039, 23.572], [-4.37, 3.224, 23.801], [-11.136, 3.306, 23.79]]}}], "notes_on_the_results": {"notes": ["in cell 2 the two interfaces together are rich in the semiconductor's anions, as the search could choose among a face's endings and add atoms; a real contact with fewer to draw on could have another barrier", "the search could add or remove atoms at the chemical potentials given, as if from a reservoir, and the interface energy includes what that gained; had the two crystals been their only source, with pure elements left over or the alloy's proportions shifted, the same cells would give 0.69 J/m², or less if those elements reacted in turn"]}, "run_times": ["structure search with the learned potential PET-MAD, 4 runs (68 to 134 atoms): 431 to 567 s each on 16 vCPUs (AMD EPYC).", "r²SCAN relaxation of a contact's cell in our DFT code, 2 runs (68 to 73 atoms): 68 to 83 s each on 16 vCPUs (AMD EPYC).", "r²SCAN single point of a contact's cell in our DFT code, 2 runs (68 to 73 atoms): 108 to 129 s each on 16 vCPUs (AMD EPYC).", "r²SCAN single point of the bulk semiconductor in our DFT code (4 atoms): 4 s on 16 vCPUs (AMD EPYC).", "r²SCAN single points of the bulk references in our DFT code, 6 runs (1 to 10 atoms): 5 to 22 s each on 8 vCPUs (AMD EPYC, Intel Xeon).", "r²SCAN single points of the bulk references in our DFT code (1 atoms): 4 s on 16 vCPUs (AMD EPYC).", "r²SCAN relaxation of a contact's cell in our DFT code (117 atoms): 153 s on 32 vCPUs (AMD EPYC).", "r²SCAN single point of a contact's cell in our DFT code (117 atoms): 72 s on 32 vCPUs (AMD EPYC)."]}